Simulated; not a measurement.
{"formula": "Cu2ZnSiTe2Se2", "space_group": "C2", "property": "Seebeck coefficient against doping and temperature", "of": {"carriers": "holes"}, "method": {"name": "Boltzmann equation at a constant relaxation time, on r²SCAN's bands with spin–orbit coupling", "program": "The DFT code and BoltzTraP2 26.3.1", "known_error": "In our tests on 18 doped crystals with gaps under 1 eV in r²SCAN, it missed 76 measured coefficients by 24 μV/K in the median, and nine in ten by under 100."}, "notes": ["BoltzTraP2 interpolated the bands from 387 k-points that symmetry leaves distinct, and misses further points near the edges by about 1 meV.", "Each mass is that of one parabolic band with as many holes and the same conductivity or Seebeck coefficient. Those are of the holes alone, and count the undoped crystal's own among them.", "The values without an axis are for grains of all orientations side by side. In so low a symmetry the axes are the conductivity's principal ones, which are found anew at each doping and temperature.", "While one sign of carrier conducts, the coefficient depends on how the relaxation time changes with energy, and not on its length. The second set of values has scattering in proportion to the density of states, which in doped crystals missed measurements by more, nearly always falling short, and sometimes had the wrong sign.", "Doping only moves the Fermi level in the static crystal's bands, which is crude at 10²¹ per cm³. Phonon drag and polarons are left out, and whether the crystal can be so doped or so heated isn't calculated.", "The remaining notes are on the crystal's structure and ground state.", "r²SCAN puts Cu's and Ag's filled d levels too high, so such a compound's gap is typically 0.6 to 1.1 eV too narrow, and can close."], "caution": "Some of these results are doubtful; see the notes after them.", "values": {"net_doping_per_cm3": [1e+18, 1e+19, 1e+20, 1e+21], "seebeck_coefficient_microvolt_per_K": {"300 K": [452, 271, 133, 56], "600 K": [590, 406, 228, 106], "900 K": [-2, 455, 298, 145]}, "seebeck_coefficient_with_scattering_by_density_of_states_microvolt_per_K": {"300 K": [327, 152, 65, 4], "600 K": [392, 281, 125, 22], "900 K": [-332, 185, 179, 49]}, "seebeck_coefficient_by_axis_microvolt_per_K": {"best conducting": {"300 K": [439, 257, 126, 57], "600 K": [579, 393, 217, 110], "900 K": [-8, 448, 288, 148]}, "second": {"300 K": [449, 269, 135, 51], "600 K": [592, 408, 231, 105], "900 K": [0, 458, 302, 148]}, "third": {"300 K": [485, 297, 140, 58], "600 K": [603, 421, 237, 103], "900 K": [3, 460, 305, 137]}}, "conductivity_over_relaxation_time_1e18_per_ohm_m_s": {"300 K": [0.045, 0.43, 3.9, 33], "600 K": [0.039, 0.38, 3.7, 31], "900 K": [0.11, 0.35, 3.3, 29]}, "conductivity_over_relaxation_time_by_axis_1e18_per_ohm_m_s": {"best conducting": {"300 K": [0.058, 0.54, 4.5, 35], "600 K": [0.045, 0.44, 4.1, 34], "900 K": [0.12, 0.38, 3.6, 31]}, "second": {"300 K": [0.047, 0.44, 4.0, 34], "600 K": [0.041, 0.4, 3.9, 32], "900 K": [0.12, 0.37, 3.5, 30]}, "third": {"300 K": [0.03, 0.3, 3.2, 30], "600 K": [0.031, 0.31, 3.1, 28], "900 K": [0.1, 0.3, 2.9, 25]}}, "undoped_seebeck_coefficient_microvolt_per_K": {"600 K": -354, "900 K": -237}, "undoped_seebeck_coefficient_with_scattering_by_density_of_states_microvolt_per_K": {"600 K": -513, "900 K": -345}, "undoped_seebeck_coefficient_by_axis_microvolt_per_K": {"best conducting": {"600 K": -359, "900 K": -243}, "second": {"600 K": -357, "900 K": -254}, "third": {"600 K": -344, "900 K": -208}}, "undoped_conductivity_over_relaxation_time_1e18_per_ohm_m_s": {"600 K": 0.0079, "900 K": 0.13}, "undoped_conductivity_over_relaxation_time_by_axis_1e18_per_ohm_m_s": {"best conducting": {"600 K": 0.0083, "900 K": 0.14}, "second": {"600 K": 0.008, "900 K": 0.14}, "third": {"600 K": 0.0073, "900 K": 0.12}}, "undoped_carriers_of_each_sign_per_cm3": {"600 K": 4.5e+16, "900 K": 9.3e+17}, "fermi_level_below_the_valence_band_top_eV": {"300 K": [-0.06, 0.0, 0.09, 0.29], "600 K": [-0.2, -0.08, 0.06, 0.27], "900 K": [-0.34, -0.2, -0.01, 0.23]}, "conductivity_mass_in_electron_masses": {"300 K": [0.62, 0.66, 0.72, 0.86], "600 K": [0.73, 0.74, 0.76, 0.9], "900 K": [0.83, 0.83, 0.85, 0.99]}, "seebeck_mass_in_electron_masses": {"300 K": [0.73, 0.8, 1.1, 1.9], "600 K": [1.2, 1.2, 1.3, 1.9], "900 K": [1.5, 1.5, 1.6, 1.9]}, "highest_power_factor_over_relaxation_time_1e10_W_per_m_K2_s": {"300 K": 10, "600 K": 35, "900 K": 60}, "doping_at_that_power_factor_per_cm3": {"300 K": 1e+21, "600 K": 1e+21, "900 K": 1e+21}, "seebeck_coefficient_at_that_power_factor_microvolt_per_K": {"300 K": 56, "600 K": 106, "900 K": 145}, "with_a_coefficient_of_at_least_100_microvolt_per_K": {"highest_power_factor_over_relaxation_time_1e10_W_per_m_K2_s": {"300 K": 7.5}, "doping_at_that_power_factor_per_cm3": {"300 K": 2e+20}, "seebeck_coefficient_at_that_power_factor_microvolt_per_K": {"300 K": 101}}, "gap_of_these_bands_eV": 0.62}, "structure": {"cell": {"a": 12.779, "b": 5.76, "c": 5.737, "beta": 115.88}, "sites": [["Cu", "4c", 0.2498, 0, 0.2779], ["Zn", "2a", 0, 0.4869, 0], ["Si", "2b", 0, 0.0264, 0.5], ["Te", "4c", 0.1314, 0.7658, 0.8697], ["Se", "4c", 0.1234, 0.2446, 0.3836]], "relaxed_in": "r²SCAN", "starting_structure": "a calculated one from the Open Quantum Materials Database"}, "ground_state": {"method": "r²SCAN", "program": "dft", "energy_above_hull_meV_per_atom": 37, "magnetic_order": "none"}, "notes_on_the_results": {"notes": ["The undoped crystal's own electrons and holes change the coefficient by 10 μV/K or more up to 10¹⁸ per cm³ at 600 K and up to 10¹⁹ at 900 K, and the second set's often at heavier doping and lower temperature too. Those values, of which some even have their sign reversed, hang on the gap, and on giving electrons and holes the same relaxation time. r²SCAN usually makes a gap too narrow. HSE06 gives these bands a gap of 1.24 eV.", "The bands have a gap of 0.62 eV, against a gap of 0.72 eV without spin–orbit coupling.", "Within 0.3 eV of their top, the valence bands have maxima at Γ (one valley) and at Γ (one valley, 0.08 eV lower).", "The undoped values hang on the gap, and the coefficient above all on the assumption that electrons and holes have the same relaxation time. At 600 K they hold only for a perfect crystal, since a real one's defects can outnumber so few carriers. At 300 K the gap is too wide for the sums to give them.", "The highest power factor is sought among the dopings of 10¹⁷ to 10²¹ per cm³ that give the coefficient the carriers' own sign, and leave the Fermi level within 0.5 eV of the gap. At 300, 600 and 900 K it is still rising at one of those limits. At 300 K its coefficient is under 100 μV/K in size, so the carriers' own conduction of heat would leave a poor thermoelectric."]}, "run_times": {"this_property": ["r²SCAN+SOC single point with band energies, 4 runs (8 atoms, 96 k-points): from 19 s (bands at 35 k-points) to 49 s (bands at 163 k-points) on 16 vCPUs (AMD EPYC), summing to 2.3 min.", "BoltzTraP2, band interpolation and Boltzmann transport (8 atoms, 12 bands, 387 irreducible k-points): 26 s on 4 vCPUs (AMD EPYC).", "BoltzTraP2, band interpolation and search for valleys (8 atoms, 12 bands, 387 irreducible k-points): 20 s on 4 vCPUs (AMD EPYC).", "Together these used 40 vCPU-minutes."]}}